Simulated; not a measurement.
{"formula": "C14H10ClN3S2", "space_group": "P2_1", "property": "Bader charges", "method": {"name": "r²SCAN+rVV10, with Bader's analysis of the density", "program": "our DFT code", "known_error": "In our tests on over 100 crystals, our DFT code's and VASP's mean charges of an element differed by 0.01 e in the median, and by about 0.3 e at most, in perchlorates, where our DFT code's match a calculation with all the electrons."}, "notes": ["Sites are numbered by element in the order of the structure's list, and are given only where an element's atoms differ by 0.05 e or more.", "A Bader charge is not an oxidation state: in a salt it's usually smaller, and in an alloy it also counts how the atoms share the space.", "Our own script averages the atoms' charges, and gives any maximum of the density on a bond between two like atoms of a non-metal or metalloid to those atoms.", "The remaining notes are on the crystal's structure and ground state.", "In a crystal of molecules, the gap in r²SCAN+rVV10 was typically 35 to 45% narrower than by G₀W₀ in our tests."], "structure": {"cell": {"a": 5.589, "b": 9.035, "c": 13.272, "beta": 95.84}, "sites": [["C", "2a", -0.0082, 0, 0.0274], ["C", "2a", 0.0665, 0.5189, 0.0759], ["C", "2a", 0.0502, 0.8811, 0.2433], ["C", "2a", 0.0692, 0.9505, 0.8554], ["C", "2a", 0.1854, 0.9118, 0.0651], ["C", "2a", 0.2542, 0.8961, 0.1768], ["C", "2a", 0.2647, 0.8639, 0.8908], ["C", "2a", 0.2708, 0.6948, 0.6029], ["C", "2a", 0.3152, 0.1619, 0.5688], ["C", "2a", 0.3215, 0.8458, -0.0056], ["C", "2a", 0.3614, 0.5221, 0.398], ["C", "2a", 0.3946, 0.0316, 0.3483], ["C", "2a", 0.4607, 0.6036, 0.578], ["C", "2a", 0.4705, 0.5496, 0.3122], ["H", "2a", -0.0321, 0.7713, 0.2386], ["H", "2a", 0.0282, 0.9649, 0.7744], ["H", "2a", 0.0896, 0.4644, 0.7731], ["H", "2a", 0.1142, 0.556, 0.9202], ["H", "2a", 0.2192, 0.5872, 0.102], ["H", "2a", 0.1802, 0.2254, 0.5235], ["H", "2a", 0.2028, 0.4601, 0.4116], ["H", "2a", 0.3738, 0.8111, 0.8385], ["H", "2a", 0.381, 0.8051, 0.1923], ["H", "2a", 0.419, 0.5091, 0.2367], ["N", "2a", 0.1117, 0.7684, 0.6229], ["N", "2a", 0.3288, 0.1367, 0.6665], ["N", "2a", 0.4979, 0.0936, 0.5255], ["S", "2a", 0.1763, 0.9048, 0.374], ["S", "2a", 0.4189, 0.0645, 0.2213], ["Cl", "2a", 0.4286, 0.238, 0.9658]], "relaxed_in": "r²SCAN+rVV10", "starting_structure": "a measured one from the Crystallography Open Database"}, "values": {"mean_charges_e": {"C": 0.2, "H": 0.09, "N": -1.29, "S": 0.2, "Cl": -0.25}, "charges_of_unlike_sites_e": {"C1": -0.02, "C2": -0.03, "C3": -0.1, "C4": -0.02, "C5": 0.02, "C6": -0.04, "C7": 0.01, "C8": 0.92, "C9": 1.04, "C10": 0.03, "C11": 0.32, "C12": -0.34, "C13": 0.57, "C14": 0.44, "H1": 0.13, "H2": 0.1, "H3": 0.07, "H4": 0.06, "H5": 0.05, "H6": 0.13, "H7": 0.14, "H8": 0.08, "H9": 0.09, "H10": 0.07, "N1": -1.28, "N2": -1.26, "N3": -1.34, "S1": 0.23, "S2": 0.18}, "mean_basin_volumes_Å3": {"C": 10.2, "H": 6.0, "N": 16.8, "S": 25.6, "Cl": 27.9}}, "ground_state": {"method": "r²SCAN+rVV10", "program": "our DFT code", "energy_above_hull_meV_per_atom": 318, "magnetic_order": "none"}, "notes_on_the_results": {"notes": ["The remaining notes are on the crystal's structure and ground state.", "Its volume ends 6% smaller than in the measured structure from which it began. The calculation leaves out thermal and zero-point expansion."]}, "run_times": {"this_property": ["Our DFT code, r²SCAN+rVV10 single point with Bader charges (60 atoms, 60 k-points): 68 s on 16 vCPUs (Intel Xeon)."]}}